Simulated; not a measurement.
{"formula": "Sr3VO6", "space_group": "Cmc2_1", "property": "shifts of the vibrations at Γ with pressure", "method": {"name": "harmonic modes at Γ, from force constants by displacements in r²SCAN, in cells with 2% less and more volume, with the shape and atoms relaxed, in the same magnetic order", "program": "The DFT code, with our own scripts for the modes and their slopes", "known_error": "We haven't tested a magnet's slopes against measurement, but in 14 insulators without moments, half of 62 measured slopes, all under 10 cm⁻¹ per GPa, were met within 0.4."}, "notes": ["A Grüneisen parameter is −d ln ν/d ln V, and a slope is that times the frequency over the bulk modulus, both at zero pressure and 0 K.", "In our tests, two codes' Grüneisen parameters differed by up to 0.15 for lines above 170 cm⁻¹, and mostly by up to 0.4 for those from 90 to 150, and none under 90 was compared. For a line near 90 cm⁻¹ that pressure softens fast, they were −5.9 and −4.4.", "Polar modes are taken at their transverse frequencies.", "The magnetic order lowers the symmetry, and so splits some lines. Their means are given.", "The remaining notes are on the crystal's structure and ground state.", "Where the moments lie on non-metals, the gap in r²SCAN can be far narrower than a hybrid functional's.", "r²SCAN can choose the wrong magnetic order, or give one to a crystal that really has none."], "caution": "The crystal's structure or ground state is in some doubt; see the notes after the results.", "structure": {"cell": {"a": 9.893, "b": 12.388, "c": 5.439}, "sites": [["Sr", "4a", 0, 0.1039, 0], ["Sr", "8b", 0.1938, 0.3912, 0.0339], ["V", "4a", 0, 0.3047, 0.5765], ["O", "4a", 0, 0.2939, 0.2601], ["O", "4a", 0, 0.4353, 0.6798], ["O", "8b", 0.1382, 0.2445, 0.7071], ["O", "8b", 0.1626, 0.0091, 0.2682]], "relaxed_in": "r²SCAN", "starting_structure": "a calculated one from the Alexandria database"}, "values": {"highest_mode_slope_cm-1_per_GPa": 3.5, "highest_mode_gruneisen_parameter": 0.26, "least_gruneisen_parameter_of_modes_from_50_cm-1": 0.0, "modes": [{"frequency_cm-1": 67, "symmetry": "A2", "allowed_in": "Raman", "gruneisen_parameter": 0.0, "slope_cm-1_per_GPa": -0.1, "kinetic_energy_and_motion": "Sr 86%"}, {"frequency_cm-1": 84, "symmetry": "B2", "allowed_in": "Raman and infrared", "gruneisen_parameter": 1.2, "slope_cm-1_per_GPa": 1.7, "kinetic_energy_and_motion": "Sr 78%"}, {"frequency_cm-1": 92, "symmetry": "A2", "allowed_in": "Raman", "gruneisen_parameter": 1.1, "slope_cm-1_per_GPa": 1.7, "kinetic_energy_and_motion": "Sr 66%, O 28%"}, {"frequency_cm-1": 97, "symmetry": "B1", "allowed_in": "Raman and infrared", "gruneisen_parameter": 0.2, "slope_cm-1_per_GPa": 0.3, "kinetic_energy_and_motion": "Sr 92%"}, {"frequency_cm-1": 101, "symmetry": "B1", "allowed_in": "Raman and infrared", "gruneisen_parameter": 1.1, "slope_cm-1_per_GPa": 1.7, "kinetic_energy_and_motion": "Sr 87%"}, {"frequency_cm-1": 103, "symmetry": "A1", "allowed_in": "Raman and infrared", "gruneisen_parameter": 1.7, "slope_cm-1_per_GPa": 2.8, "kinetic_energy_and_motion": "Sr 71%, O 22%"}, {"frequency_cm-1": 112, "symmetry": "A1", "allowed_in": "Raman and infrared", "gruneisen_parameter": 0.5, "slope_cm-1_per_GPa": 0.9, "kinetic_energy_and_motion": "Sr 58%, O 22%, V 20%"}, {"frequency_cm-1": 120, "symmetry": "B2", "allowed_in": "Raman and infrared", "gruneisen_parameter": 1.6, "slope_cm-1_per_GPa": 3.2, "kinetic_energy_and_motion": "Sr 89%"}, {"frequency_cm-1": 121, "symmetry": "A1", "allowed_in": "Raman and infrared", "gruneisen_parameter": 1.9, "slope_cm-1_per_GPa": 3.6, "kinetic_energy_and_motion": "Sr 93%"}, {"frequency_cm-1": 121, "symmetry": "A2", "allowed_in": "Raman", "gruneisen_parameter": 0.8, "slope_cm-1_per_GPa": 1.5, "kinetic_energy_and_motion": "Sr 87%"}, {"frequency_cm-1": 130, "symmetry": "B2", "allowed_in": "Raman and infrared", "gruneisen_parameter": 0.9, "slope_cm-1_per_GPa": 1.9, "kinetic_energy_and_motion": "Sr 89%"}, {"frequency_cm-1": 136, "symmetry": "A2", "allowed_in": "Raman", "gruneisen_parameter": 0.3, "slope_cm-1_per_GPa": 0.7, "kinetic_energy_and_motion": "Sr 91%"}, {"frequency_cm-1": 136, "symmetry": "A1", "allowed_in": "Raman and infrared", "gruneisen_parameter": 0.5, "slope_cm-1_per_GPa": 1.0, "kinetic_energy_and_motion": "O 53%, Sr 35%"}, {"frequency_cm-1": 141, "symmetry": "B1", "allowed_in": "Raman and infrared", "gruneisen_parameter": 1.3, "slope_cm-1_per_GPa": 3.0, "kinetic_energy_and_motion": "Sr 41%, O 34%, V 25%"}, {"frequency_cm-1": 151, "symmetry": "B2", "allowed_in": "Raman and infrared", "gruneisen_parameter": 2.3, "slope_cm-1_per_GPa": 5.6, "kinetic_energy_and_motion": "Sr 54%, O 26%, V 20%"}, {"frequency_cm-1": 154, "symmetry": "A2", "allowed_in": "Raman", "gruneisen_parameter": 1.0, "slope_cm-1_per_GPa": 2.5, "kinetic_energy_and_motion": "O 43%, V 32%, Sr 25%; shifts VO₄ groups"}, {"frequency_cm-1": 166, "symmetry": "B2", "allowed_in": "Raman and infrared", "gruneisen_parameter": 1.8, "slope_cm-1_per_GPa": 4.8, "kinetic_energy_and_motion": "O 41%, Sr 35%, V 24%; shifts VO₄ groups"}, {"frequency_cm-1": 168, "symmetry": "A2", "allowed_in": "Raman", "gruneisen_parameter": 1.3, "slope_cm-1_per_GPa": 3.4, "kinetic_energy_and_motion": "O 86%; turns VO₄ groups"}, {"frequency_cm-1": 169, "symmetry": "A1", "allowed_in": "Raman and infrared", "gruneisen_parameter": 2.3, "slope_cm-1_per_GPa": 6.2, "kinetic_energy_and_motion": "Sr 43%, O 31%, V 26%"}, {"frequency_cm-1": 171, "symmetry": "B1", "allowed_in": "Raman and infrared", "gruneisen_parameter": 1.49, "slope_cm-1_per_GPa": 4.1, "kinetic_energy_and_motion": "O 93%; turns VO₄ groups"}, {"frequency_cm-1": 189, "symmetry": "B2", "allowed_in": "Raman and infrared", "gruneisen_parameter": 1.09, "slope_cm-1_per_GPa": 3.3, "kinetic_energy_and_motion": "Sr 64%, O 22%"}, {"frequency_cm-1": 207, "symmetry": "A1", "allowed_in": "Raman and infrared", "gruneisen_parameter": 1.75, "slope_cm-1_per_GPa": 5.8, "kinetic_energy_and_motion": "O 76%; turns VO₄ groups"}, {"frequency_cm-1": 211, "symmetry": "A1", "allowed_in": "Raman and infrared", "gruneisen_parameter": 1.31, "slope_cm-1_per_GPa": 4.5, "kinetic_energy_and_motion": "Sr 95%"}, {"frequency_cm-1": 213, "symmetry": "B1", "allowed_in": "Raman and infrared", "gruneisen_parameter": 0.66, "slope_cm-1_per_GPa": 2.3, "kinetic_energy_and_motion": "Sr 73%, O 25%"}, {"frequency_cm-1": 223, "symmetry": "B2", "allowed_in": "Raman and infrared", "gruneisen_parameter": 2.26, "slope_cm-1_per_GPa": 8.1, "kinetic_energy_and_motion": "O 90%; turns VO₄ groups"}, {"frequency_cm-1": 224, "symmetry": "A2", "allowed_in": "Raman", "gruneisen_parameter": 1.81, "slope_cm-1_per_GPa": 6.5, "kinetic_energy_and_motion": "O 86%; turns VO₄ groups"}, {"frequency_cm-1": 236, "symmetry": "B1", "allowed_in": "Raman and infrared", "gruneisen_parameter": 1.68, "slope_cm-1_per_GPa": 6.4, "kinetic_energy_and_motion": "O 81%, Sr 16%; turns VO₄ groups"}, {"frequency_cm-1": 249, "symmetry": "B1", "allowed_in": "Raman and infrared", "gruneisen_parameter": 1.39, "slope_cm-1_per_GPa": 5.6, "kinetic_energy_and_motion": "O 97%"}, {"frequency_cm-1": 255, "symmetry": "A1", "allowed_in": "Raman and infrared", "gruneisen_parameter": 1.55, "slope_cm-1_per_GPa": 6.4, "kinetic_energy_and_motion": "O 85%"}, {"frequency_cm-1": 292, "symmetry": "A2", "allowed_in": "Raman", "gruneisen_parameter": 1.18, "slope_cm-1_per_GPa": 5.6, "kinetic_energy_and_motion": "O 90%"}, {"frequency_cm-1": 317, "symmetry": "B1", "allowed_in": "Raman and infrared", "gruneisen_parameter": 1.33, "slope_cm-1_per_GPa": 6.8, "kinetic_energy_and_motion": "O 90%"}, {"frequency_cm-1": 318, "symmetry": "A2", "allowed_in": "Raman", "gruneisen_parameter": 1.49, "slope_cm-1_per_GPa": 7.6, "kinetic_energy_and_motion": "O 96%"}, {"frequency_cm-1": 323, "symmetry": "A1", "allowed_in": "Raman and infrared", "gruneisen_parameter": 0.88, "slope_cm-1_per_GPa": 4.6, "kinetic_energy_and_motion": "O 96%; bends VO₄ groups"}, {"frequency_cm-1": 323, "symmetry": "B2", "allowed_in": "Raman and infrared", "gruneisen_parameter": 0.66, "slope_cm-1_per_GPa": 3.5, "kinetic_energy_and_motion": "O 90%"}, {"frequency_cm-1": 336, "symmetry": "A1", "allowed_in": "Raman and infrared", "gruneisen_parameter": 1.1, "slope_cm-1_per_GPa": 6.0, "kinetic_energy_and_motion": "O 94%"}, {"frequency_cm-1": 341, "symmetry": "B2", "allowed_in": "Raman and infrared", "gruneisen_parameter": 0.89, "slope_cm-1_per_GPa": 4.9, "kinetic_energy_and_motion": "O 93%; bends VO₄ groups"}, {"frequency_cm-1": 347, "symmetry": "B2", "allowed_in": "Raman and infrared", "gruneisen_parameter": 1.22, "slope_cm-1_per_GPa": 6.8, "kinetic_energy_and_motion": "O 96%"}, {"frequency_cm-1": 349, "symmetry": "B1", "allowed_in": "Raman and infrared", "gruneisen_parameter": 1.23, "slope_cm-1_per_GPa": 6.9, "kinetic_energy_and_motion": "O 87%"}, {"frequency_cm-1": 349, "symmetry": "A2", "allowed_in": "Raman", "gruneisen_parameter": 0.75, "slope_cm-1_per_GPa": 4.2, "kinetic_energy_and_motion": "O 95%; bends VO₄ groups"}, {"frequency_cm-1": 362, "symmetry": "B1", "allowed_in": "Raman and infrared", "gruneisen_parameter": 0.75, "slope_cm-1_per_GPa": 4.4, "kinetic_energy_and_motion": "O 97%; bends VO₄ groups"}, {"frequency_cm-1": 366, "symmetry": "A1", "allowed_in": "Raman and infrared", "gruneisen_parameter": 0.46, "slope_cm-1_per_GPa": 2.7, "kinetic_energy_and_motion": "O 84%; bends VO₄ groups"}, {"frequency_cm-1": 382, "symmetry": "A2", "allowed_in": "Raman", "gruneisen_parameter": 0.27, "slope_cm-1_per_GPa": 1.6, "kinetic_energy_and_motion": "O 87%; bends VO₄ groups"}, {"frequency_cm-1": 383, "symmetry": "B2", "allowed_in": "Raman and infrared", "gruneisen_parameter": 1.03, "slope_cm-1_per_GPa": 6.3, "kinetic_energy_and_motion": "O 91%"}, {"frequency_cm-1": 394, "symmetry": "A2", "allowed_in": "Raman", "gruneisen_parameter": 1.08, "slope_cm-1_per_GPa": 6.8, "kinetic_energy_and_motion": "O 94%"}, {"frequency_cm-1": 402, "symmetry": "B2", "allowed_in": "Raman and infrared", "gruneisen_parameter": 0.43, "slope_cm-1_per_GPa": 2.8, "kinetic_energy_and_motion": "O 88%; bends VO₄ groups"}, {"frequency_cm-1": 409, "symmetry": "A1", "allowed_in": "Raman and infrared", "gruneisen_parameter": 0.35, "slope_cm-1_per_GPa": 2.3, "kinetic_energy_and_motion": "O 81%, V 19%; bends VO₄ groups"}, {"frequency_cm-1": 427, "symmetry": "B1", "allowed_in": "Raman and infrared", "gruneisen_parameter": 0.47, "slope_cm-1_per_GPa": 3.3, "kinetic_energy_and_motion": "O 88%; bends VO₄ groups"}, {"frequency_cm-1": 428, "symmetry": "A1", "allowed_in": "Raman and infrared", "gruneisen_parameter": 0.97, "slope_cm-1_per_GPa": 6.7, "kinetic_energy_and_motion": "O 94%"}, {"frequency_cm-1": 448, "symmetry": "B2", "allowed_in": "Raman and infrared", "gruneisen_parameter": 0.62, "slope_cm-1_per_GPa": 4.5, "kinetic_energy_and_motion": "O 86%; bends VO₄ groups"}, {"frequency_cm-1": 788, "symmetry": "A1", "allowed_in": "Raman and infrared", "gruneisen_parameter": 0.43, "slope_cm-1_per_GPa": 5.4, "kinetic_energy_and_motion": "O 66%, V 34%; stretches V–O antisymmetrically"}, {"frequency_cm-1": 792, "symmetry": "B2", "allowed_in": "Raman and infrared", "gruneisen_parameter": 0.14, "slope_cm-1_per_GPa": 1.8, "kinetic_energy_and_motion": "O 66%, V 33%; stretches V–O antisymmetrically"}, {"frequency_cm-1": 799, "symmetry": "B2", "allowed_in": "Raman and infrared", "gruneisen_parameter": 0.4, "slope_cm-1_per_GPa": 5.1, "kinetic_energy_and_motion": "O 69%, V 31%; stretches V–O antisymmetrically"}, {"frequency_cm-1": 799, "symmetry": "B1", "allowed_in": "Raman and infrared", "gruneisen_parameter": 0.38, "slope_cm-1_per_GPa": 4.9, "kinetic_energy_and_motion": "O 66%, V 34%; stretches V–O antisymmetrically"}, {"frequency_cm-1": 833, "symmetry": "A1", "allowed_in": "Raman and infrared", "gruneisen_parameter": 0.13, "slope_cm-1_per_GPa": 1.7, "kinetic_energy_and_motion": "O 67%, V 33%; stretches V–O antisymmetrically"}, {"frequency_cm-1": 842, "symmetry": "A1", "allowed_in": "Raman and infrared", "gruneisen_parameter": 0.28, "slope_cm-1_per_GPa": 3.8, "kinetic_energy_and_motion": "O 96%; stretches V–O symmetrically"}, {"frequency_cm-1": 845, "symmetry": "A2", "allowed_in": "Raman", "gruneisen_parameter": 0.36, "slope_cm-1_per_GPa": 5.0, "kinetic_energy_and_motion": "O 67%, V 33%; stretches V–O antisymmetrically"}, {"frequency_cm-1": 849, "symmetry": "B2", "allowed_in": "Raman and infrared", "gruneisen_parameter": 0.26, "slope_cm-1_per_GPa": 3.5, "kinetic_energy_and_motion": "O 92%; stretches V–O"}], "bulk_modulus_GPa": 62, "percent_change_of_axes_for_1_percent_of_volume": {"a": 0.33, "b": 0.5, "c": 0.17}}, "ground_state": {"method": "r²SCAN", "program": "dft", "energy_above_hull_meV_per_atom": 79, "magnetic_order": "antiferromagnetic"}, "notes_on_the_results": {"notes": ["A separate calculation of its harmonic spectrum, by frozen waves, found no imaginary mode at its own wavevectors.", "The remaining notes are on the crystal's structure and ground state.", "In its magnetic order, a distortion strains the crystal by up to 0.4% and shifts atoms by up to 0.08 Å, which is averaged out in the structure that is given."]}, "run_times": {"this_property": ["r²SCAN relaxation in a fixed cell, 7 runs (40 atoms, 4×4×4 k-mesh, spin-polarised): from 2.6 min (4 steps) to 4.1 min (6 steps) on 16 vCPUs (AMD EPYC), summing to 24 min.", "r²SCAN finite-difference Γ-point phonons with their ground state, 3 runs (40 atoms, 45 k-points, spin-polarised): 1.7 to 2.0 h each on 16 vCPUs (AMD EPYC), summing to 5.5 h.", "Together these used 94 vCPU-hours."]}}